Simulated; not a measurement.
{"formula": "Cr3Rh3S8", "space_group": "P-1", "property": "magnetic ground state among collinear orders", "method": {"name": "r²SCAN", "program": "dft", "known_error": "On metals of V to Ni other than oxides and halides in our tests, it told rightly whether a magnet has a net moment or is an antiferromagnet in 82 of 96, made strong magnets' net moments 14% too large on average, and gave moments to 13 of 22 that have no magnetic order. Its competing phases and elements may have used any of our builds. Put on one zero, their energies agreed within 0.13 meV per atom in nine of ten, but about one magnetic run in fifty ended in another state."}, "notes": ["The moments are spins alone, and a site's is that within a sphere whose radius is about 0.4 of its atom's shortest bond.", "A label such as Cr1 counts that element's sites, in the structure's order.", "Plain r²SCAN's moments in the antiferromagnetic metals that we tested were about right where the measured ones are large, but 1 to 2 μB too high where those are about 2 μB or less. Plain r²SCAN also gives moments, small or large, to many metals that have no magnetic order.", "Without a U, r²SCAN can turn an insulating sulfide or selenide with moments into a metal, as r²SCAN did GaV₄S₈ in our tests, though most such metals had no gap in HSE06 either."], "caution": "Some of these results are doubtful; see the notes after them.", "values": {"magnetic_order": "antiferromagnetic", "kind_of_order_is_decided_in_this_method": true, "net_moment_μB_per_formula_unit": 0.0, "site_moments_μB": {"Cr1": [2.93, -2.93], "Cr2": [2.75, -2.75], "Rh2": [0.1, -0.1], "S2": [0.07, -0.07], "S3": [0.06, -0.06], "S4": [0.06, -0.06]}, "list_of_orders": [{"order": "the ground state's order (spins opposed in none of the Cr2–Cr2 pairs at 3.30 Å, none at 3.71 Å, all of the Cr1–Cr2 pairs at 4.49 Å and none at 4.51 Å)", "energy_meV_per_magnetic_atom": -7.0}, {"order": "spins opposed in none of the Cr2–Cr2 pairs at 3.30 Å, all at 3.71 Å, none of the Cr1–Cr2 pairs at 4.49 Å and none at 4.51 Å", "energy_meV_per_magnetic_atom": -5.8}, {"order": "parallel spins", "energy_meV_per_magnetic_atom": 0}, {"order": "spins opposed in all of the Cr2–Cr2 pairs at 3.30 Å, all at 3.71 Å, none of the Cr1–Cr2 pairs at 4.49 Å and all at 4.51 Å", "energy_meV_per_magnetic_atom": 5.5}]}, "structure": {"cell": {"a": 6.064, "b": 6.431, "c": 6.871, "alpha": 105.16, "beta": 90.22, "gamma": 116.13}, "sites": [["Cr", "1a", 0, 0, 0], ["Cr", "2i", 0.2819, 0.5247, 0.6315], ["Rh", "1b", 0, 0, 0.5], ["Rh", "2i", 0.2813, 0.5281, 0.1377], ["S", "2i", 0.0249, 0.7328, 0.1818], ["S", "2i", 0.0244, 0.7349, 0.6852], ["S", "2i", 0.446, 0.244, 0.5574], ["S", "2i", 0.4525, 0.2519, 0.061]], "relaxed_in": "r²SCAN", "starting_structure": "a calculated one from the Materials Project"}, "ground_state": {"method": "r²SCAN", "program": "dft", "energy_above_hull_meV_per_atom": 58}, "notes_on_the_results": {"notes": ["By their coarse meshes of k-points, the list's energies can be several meV off.", "Spins are parallel out to 4.39 Å, and opposed in all of the Cr1–Cr2 pairs at 4.49 Å and in none at 4.51 Å. The spins form alternating (0 1 −1) layers, 5.0 Å apart.", "This is the lowest state found from 19 collinear starts. The list's distances and energies, per Cr, are from rougher runs with fewer k-points, on the structure relaxed from parallel spins. With the two compared states relaxed and with the full k-points, this state lies 8.0 meV per Cr below parallel spins. The list leaves out further states, from +5.9 up."]}}